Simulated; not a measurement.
{"formula": "BaYAgSeS2", "space_group": "Cmcm", "property": "refractive index and optical absorption", "method": {"name": "r²SCAN+rVV10 by independent particles, moved to HSE06's gap, without excitons, local fields, phonons or spin–orbit coupling", "program": "dft", "known_error": "In our tests on 54 crystals with direct gaps over 1.2 eV, it missed the refractive index measured below the gap by 3% on average, while Abbe numbers were about a quarter too high, and absorption near the edge was often only half the measured."}, "notes": ["The onsets share the error of HSE06's gap. In our tests on 80 compounds of Cu or Ag, HSE06 missed the measured gap by 0.35 eV on average, and was usually too narrow.", "Coordinates of k are in the reciprocal axes of the conventional cell.", "The remaining notes are on the crystal's structure and ground state.", "r²SCAN+rVV10 puts Cu's and Ag's filled d levels too high, so such a compound's gap is typically 0.6 to 1.1 eV too narrow, and can close."], "structure": {"cell": {"a": 4.138, "b": 13.875, "c": 10.542}, "sites": [["Ag", "4c", 0, 0.4679, 0.25], ["Ba", "4c", 0, 0.7575, 0.25], ["Y", "4a", 0, 0, 0], ["Se", "4c", 0, 0.0836, 0.25], ["S", "8f", 0, 0.3688, 0.0524]], "relaxed_in": "r²SCAN+rVV10", "starting_structure": "a calculated one from the Open Quantum Materials Database"}, "values": {"refractive_index_at_long_wavelengths": 2.45, "electronic_permittivity": 6.02, "refractive_index_at_589_nm": 2.61, "refractive_index_at_589_nm_by_polarisation": {"along a": 2.63, "along b": 2.57, "along c": 2.62}, "birefringence_at_long_wavelengths": 0.048, "birefringence_at_589_nm": 0.063, "abbe_number": null, "onset_of_direct_absorption_at_1_per_μm_eV": 3.02, "onset_above_band_gap_eV": 0.69, "onset_of_direct_absorption_at_10_per_μm_eV": 3.87, "direct_absorption_at_589_nm_per_μm": 0, "efficiency_of_an_ideal_solar_cell_0.5_μm_thick_by_direct_absorption_percent": 6.4}, "ground_state": {"method": "r²SCAN+rVV10", "program": "dft", "energy_above_hull_meV_per_atom": 40, "magnetic_order": "none"}, "notes_on_the_results": {"notes": ["Every transition is moved up by 0.54 eV, which makes the least direct gap 2.53 eV, as in HSE06. The band gap in HSE06 is 2.33 eV, and without phonons nothing is absorbed between the two.", "The transition across r²SCAN+rVV10's least direct gap, at the zone-boundary point k = (0, 1, 0), is weak: its Kane energy 2|p|²/m is 0.09 eV, as a mean over polarisations (0.00 along a, 0.00 along b and 0.26 along c). That is summed over the 2 transitions within about 0.03 eV of the lowest. The first transition at that point whose mean Kane energy is 1 eV or more lies 1.52 eV higher.", "Direct absorption that is under 1 per μm, but can still matter in a thick piece, begins at the least direct gap of 2.53 eV.", "Some polarisation reaches 1 per μm at 2.64 eV, and at 3.39 eV all of them do, a spread of 0.75 eV. By axis, it is first reached at 2.64 eV along a, 3.05 eV along b and 3.39 eV along c. In between, the strongest absorption falls back to 2.0 per μm, at 2.92 eV.", "Up to 10 eV, the mean ε₂, smoothed, has a peak of 12 at 4.5 eV.", "The mean index rises by 0.1474 from 656 to 486 nm, for an Abbe number of 10.9, which doesn't count, since the crystal absorbs at or near those wavelengths.", "Sunlight (AM1.5G) offers 8.5 mA/cm² above the band gap of 2.33 eV, of which a film 500 nm thick on a mirror, with no reflection at its front, absorbs 3.4 by direct transitions. With only the radiative loss of a perfect absorber with that gap, a film's efficiency would be 6.4%."]}, "run_times": {"this_property": ["HSE06 single point (12 atoms, 48 k-points): 21 s on 16 vCPUs (AMD EPYC).", "r²SCAN+rVV10 single point with independent-particle optics, 2 runs (12 atoms, 81 k-points): 34 s (1 k-point for the optics, 42 empty bands) and 7.8 min (76 empty bands) on 4 vCPUs (AMD EPYC).", "Together these used 39 vCPU-minutes."]}}